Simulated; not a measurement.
{"formula": "Zr3Ir2CuZnAl2", "space_group": "Amm2", "property": "Mössbauer parameters", "of": {"nucleus": "193Ir"}, "method": {"name": "r²SCAN", "program": "dft", "known_error": "These runs use's own PAW data, which differ from the ground state's."}, "notes": ["Spin–orbit coupling is left out, which can move the gradients at and beside Ir. In our tests it moved some heavy elements' by next to nothing, and Bi's in Bi₂Se₃ by over half."], "structure": {"cell": {"a": 3.427, "b": 12.383, "c": 7.181}, "sites": [["Zr", "2a", 0, 0, 0], ["Zr", "4d", 0, 0.2, 0.382], ["Ir", "4e", 0.5, 0.1699, 0.0833], ["Cu", "2a", 0, 0, 0.5882], ["Zn", "2b", 0.5, 0, 0.3323], ["Al", "4e", 0.5, 0.1258, 0.7154]], "relaxed_in": "r²SCAN", "starting_structure": "a calculated one from the Open Quantum Materials Database"}, "values": {"sites": {"Ir": {"isomer_shift_mm_per_s": 1.89, "quadrupole_splitting_mm_per_s": 6.55, "Vzz_1e21_V_per_m2": 42.4, "asymmetry": 0.07, "Vzz_axis": "along a"}}}, "ground_state": {"method": "r²SCAN", "program": "dft", "energy_above_hull_meV_per_atom": 27, "magnetic_order": "none"}, "notes_on_the_results": {"notes": ["The parameters are for atoms at rest. Velocities are for the γ ray of 73 keV. The splitting has the sign of eQVzz, for the ground level's tabulated quadrupole moment Q of +751 mb (Stone, IAEA, INDC(NDS)-0833, 2021).", "By Löwdin's projections in the DFT code, Ir's d orbitals hold 8.05 electrons, and dxy + dx²−y² − (dxz + dyz)/2 − dz² is +0.03, with z along the axis of Vzz. These counts move charge from anions to cations, so they compare only between sites with like neighbours, and to about 0.03 electron. A positive imbalance makes Vzz more positive, but uneven p orbitals, which aren't counted, often outweigh it.", "The isomer shift is against Ir metal, from the density at the nucleus by a straight line that is fitted to the measured shifts of 7 sites. So few sites make the known error itself unsure, and five of them are complex ions, which we calculated in salts of our own choice."]}, "run_times": {"this_property": ["r²SCAN single point with electric field gradients (9 atoms, 2,880 k-points): 5.7 min on 4 vCPUs (Intel Xeon).", "r²SCAN single point with electric field gradients on a coarser k-mesh as a check (9 atoms, 1,260 k-points): 74 s on 4 vCPUs (Intel Xeon).", "r²SCAN single point (9 atoms, 600 k-points): 47 s on 4 vCPUs (AMD EPYC).", "Together these used 31 vCPU-minutes."]}}